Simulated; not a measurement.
{"formula": "MnGa2Se4", "space_group": "I-4", "property": "surface energy and band edges", "of": {"face": "(0 0 1)", "terminations": ["half a plane of Ga, with 2 Se at 1.26 Å beneath it as cut", "half a plane of Ga, with 2 Se at 1.26 Å beneath it as cut"]}, "method": {"name": "r²SCAN on a slab, with HSE06 for the band edges that are marked so", "program": "dft", "known_error": "Magnets with a gap are untested, and on ten faces of other crystals ionisation energies were on average 0.8 eV too low in r²SCAN and 0.4 eV off in HSE06, and up to 1.7 and 1.1 too low."}, "notes": ["The slab was started in the crystal's magnetic order, and no other was tried at the face.", "The band edges are the crystal's own, and leave out the face's states in the gap, which either side may hold.", "The moments are sizes, for each element's outermost atoms, however deep those lie. Each is within a sphere whose radius is about 0.4 of its atom's shortest bond, so a change in that bond at the face changes the value by that alone.", "The cut leaves half of one plane on each side, and a face that ends in a whole plane can have very different values.", "The cut breaks 6.2 Ga–Se (2.42 Å) bonds per nm², for the two new faces together.", "The slab's two sides end in the same planes, but their atoms may lie differently, so its energy and stress are their means, and any pair of numbers has one for each.", "The slab's atoms weren't shaken in DFT, so any distortion that orders the orbitals at the face may have been missed. In our tests with a U on six faces whose ions have a choice of orbitals, shaking lowered two surface energies, by 12 and 23%.", "The slab is bare and stoichiometric. A learned potential (PET-OMat) chose its cut and starting positions, from which r²SCAN relaxed it, with its middle held. A reconstruction may have been missed.", "The remaining notes are on the crystal's structure and ground state.", "r²SCAN can choose the wrong magnetic order, or give one to a crystal that really has none."], "caution": "Some of these results are doubtful; see the notes after them.", "structure": {"cell": {"a": 5.699, "c": 10.851}, "sites": [["Mn", "2a", 0, 0, 0], ["Ga", "2b", 0, 0, 0.5], ["Ga", "2c", 0, 0.5, 0.25], ["Se", "8g", 0.2345, 0.2468, 0.6335]], "relaxed_in": "r²SCAN", "starting_structure": "a measured one from the Crystallography Open Database", "slab": {"atoms": 84, "thickness_A": 16.3, "surface_cell": {"a": 11.4, "b": 11.4, "gamma": 90.0}}}, "values": {"mean_surface_energy_J_per_m2": 0.75, "ionisation_energy_eV": [5.84, 5.82], "electron_affinity_eV": [3.78, 3.76], "ionisation_energy_hse06_eV": [6.24, 6.23], "electron_affinity_hse06_eV": [3.55, 3.53], "filled_surface_states_above_valence_top_eV": 0.29, "empty_surface_states_below_conduction_bottom_eV": 0.92, "mean_tensile_surface_stress_averaged_over_directions_N_per_m": 0.6, "outer_atoms_move_out_from_slab_middle_A": [{"Ga": -1.23}, {"Ga": -0.62}], "moment_within_spheres_of_topmost_atoms_μB": [{"Mn": 4.1}, {"Mn": 4.27}], "their_moment_within_spheres_in_the_crystal_μB": [{"Mn": 4.3}, {"Mn": 4.3}]}, "ground_state": {"method": "r²SCAN", "program": "dft", "energy_above_hull_meV_per_atom": 0, "magnetic_order": "antiferromagnetic"}, "notes_on_the_results": {"notes": ["Relaxing forms new Se–Se bonds of 2.43 Å.", "It moves Ga atoms by up to 1.5 Å, so the values are of a face that has rearranged, and may no longer end as it was cut.", "The remaining notes are on the crystal's structure and ground state.", "Without a U, the gap in r²SCAN of a compound with moments on an open d shell can be several times too narrow."]}, "run_times": {"this_property": ["The learned potential PET-OMat, first guess at the structure, which DFT may not use (14 atoms): 7 s on 4 vCPUs (Intel Xeon).", "The learned potential PET-OMat, screening and relaxations of candidate slabs, 5 runs (at most 96 atoms): from 73 s (1 face) to 3.9 min (13 faces) on 16 vCPUs, summing to 9.2 min.", "r²SCAN single point, 24 runs (spin-polarised): from 17 s (14 atoms, 32 k-points) to 12 min (70 atoms, 40 k-points, cell with vacuum) on 16 vCPUs (AMD EPYC), summing to 78 min.", "r²SCAN relaxation in a fixed cell, 4 runs (4 k-points, spin-polarised, cell with vacuum): from 69 s (56 atoms, 5 steps) to 12 min (84 atoms, 9 steps) on 16 vCPUs, summing to 18 min.", "r²SCAN single point with band energies, 2 runs (84 atoms, bands at 14 k-points, spin-polarised, cell with vacuum): 6.8 min (4 k-points) and 11 min (9 k-points) on 16 vCPUs (AMD EPYC).", "r²SCAN single point with band energies (14 atoms, 24 k-points, bands at 1 k-point, spin-polarised): 31 s on 4 vCPUs (AMD EPYC).", "HSE06 single point with band energies (14 atoms, 24 k-points, bands at 6 k-points, spin-polarised): 2.3 min on 16 vCPUs (AMD EPYC).", "HSE06 single point, 2 runs (56 atoms, spin-polarised, cell with vacuum): 83 min (2 k-points) and 4.6 h (4 k-points) on 32 vCPUs (Intel Xeon).", "Together these used 225 vCPU-hours.", "These runs were for 7 cuts of its faces together."]}}